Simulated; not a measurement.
{"formula": "LiCrSi2O6", "space_group": "C2/c", "property": "dielectric response", "method": {"name": "r²SCAN+U (U = 1 eV on Cr) finite displacements for the vibrations and the Born charges, by forces and Berry phases, and HSE06 perturbation theory for the electronic permittivity, at 0 K, in its magnetic order", "program": "dft", "known_error": "In our tests of this method on magnetic insulators in which HSE06 gave a value, most of them with a U, the electronic permittivity was typically 5% from the measured one (12 crystals, whose mean errors reached 10%), and the static one typically 7% (15, many measured at room temperature, whose mean errors reached 21%)."}, "notes": ["Perturbation theory here doesn't take r²SCAN with spin, so the electronic permittivity is HSE06's, on the same structure.", "The indices and the reflectance, at normal incidence, hold well below the gap and above the vibrations, and the polarisability is by Clausius and Mossotti's relation. A single permittivity is a mean over directions, and the single index and the reflectance follow from the mean electronic permittivity. The principal indices are listed lowest first, and the birefringence is their spread.", "Tensors have x along a and y in the plane of a and b, and a Born tensor is that of the atom at its site's listed position, with a row for each direction of the field. An element's sites are numbered in the structure's order.", "The listed frequencies are harmonic, at Γ and transverse, with each degenerate set given once. Stability away from Γ wasn't calculated.", "The remaining notes are on the crystal's structure and ground state.", "In our tests on oxides, the gap in r²SCAN with a U missed measured ones by 0.5 eV on average, and was about as often too wide as too narrow.", "r²SCAN+U can choose the wrong magnetic order, or give one to a crystal that really has none."], "caution": "The crystal's structure or ground state is in some doubt; see the notes after the results.", "structure": {"cell": {"a": 9.579, "b": 8.604, "c": 5.282, "beta": 110.29}, "sites": [["Li", "4e", 0, 0.242, 0.25], ["Cr", "4e", 0, 0.5914, 0.25], ["Si", "8f", 0.2008, 0.0916, 0.7365], ["O", "8f", 0.1161, 0.4143, 0.1477], ["O", "8f", 0.1305, 0.2614, 0.6694], ["O", "8f", 0.1425, -0.0022, 0.4515]], "relaxed_in": "r²SCAN+U (U = 1 eV on Cr)", "starting_structure": "a calculated one from the Materials Project"}, "values": {"static_permittivity": 8.01, "electronic_permittivity": 3.11, "ionic_permittivity": 4.91, "refractive_index": 1.76, "principal_refractive_indices": [1.756, 1.767, 1.767], "birefringence": 0.011, "reflectance_below_the_gap": 0.076, "electronic_polarisability_Å3_per_formula_unit": 10.1, "static_permittivity_tensor": [[7.26, 0, 0.6], [0, 8.48, 0], [0.6, 0, 8.31]], "electronic_permittivity_tensor": [[3.11, 0, -0.02], [0, 3.12, 0], [-0.02, 0, 3.1]], "born_charges_e": [{"site": "Li", "mean": 1.13, "tensor": [[1.0, 0, 0], [0, 1.17, 0], [0, 0, 1.23]]}, {"site": "Cr", "mean": 3.14, "tensor": [[3.12, 0, -0.26], [0, 3.21, 0], [-0.28, 0, 3.1]]}, {"site": "Si", "mean": 3.54, "tensor": [[3.55, -0.62, 0.11], [-0.38, 3.56, -0.3], [0.14, -0.1, 3.51]]}, {"site": "O1", "mean": -1.9, "tensor": [[-2.17, 0.46, -0.29], [0.47, -1.49, -0.18], [-0.29, -0.15, -2.04]]}, {"site": "O2", "mean": -1.9, "tensor": [[-1.86, 1.04, 0.02], [0.9, -2.52, 0.09], [0.06, 0.03, -1.33]]}, {"site": "O3", "mean": -1.87, "tensor": [[-1.58, 0.32, 0.29], [0.27, -1.74, -0.69], [0.23, -0.72, -2.3]]}], "infrared_active_frequencies_cm-1": [80, 190, 234, 270, 286, 288, 295, 315, 334, 349, 391, 401, 413, 416, 479, 497, 497, 562, 573, 640, 782, 857, 863, 1017, 1020, 1050, 1102], "permittivity_that_each_adds": [0.08, 0.58, 0.16, 0.61, 0.37, 0.16, 0.0, 0.11, 0.01, 0.39, 0.06, 0.01, 0.1, 0.19, 0.37, 0.63, 0.0, 0.06, 0.05, 0.08, 0.0, 0.01, 0.33, 0.2, 0.12, 0.13, 0.07], "other_optical_frequencies_cm-1": [90, 156, 186, 192, 225, 240, 256, 262, 285, 309, 310, 324, 333, 373, 382, 403, 417, 490, 517, 532, 557, 573, 684, 785, 851, 928, 997, 1031, 1057, 1110], "highest_polar_longitudinal_frequency_cm-1": 1201}, "ground_state": {"method": "r²SCAN+U", "program": "dft", "energy_above_hull_meV_per_atom": 0, "magnetic_order": "antiferromagnetic", "kind_of_order_is_decided_in_this_method": false}, "notes_on_the_results": {"notes": ["Of the 4.91 that the ions add to the mean permittivity, 0.63 comes from the vibration at 497 cm⁻¹ (kinetic energy 73% O and 17% Cr), 0.61 from that at 270 cm⁻¹ (42% O, 32% Li and 16% Cr) and 0.58 from that at 190 cm⁻¹ (69% O and 14% Cr). The polar vibrations' mean frequency, weighted by what each adds and taken over inverse squares, is 323 cm⁻¹. That leaves out those under 190 cm⁻¹, which together add only 0.08.", "The lowest optical vibration's kinetic energy is 87% O, and the highest one's 86% O and 14% Si.", "The structure's symmetry forbids piezoelectricity.", "For comparison, the crystal was relaxed again and calculated wholly in PBEsol, with a U of 2.8 eV on Cr. Its volume there is 0.1% larger. Its gap on the k-mesh is then 3.23 eV. That gives a mean electronic permittivity of 3.50 and a static one of 8.78, with the lowest vibration at 70 cm⁻¹. That relaxation, and any run in PBEsol with phonons or Berry phases, count in this record's times, but not in its values.", "The remaining notes are on the crystal's structure and ground state.", "The magnetic order is undecided, since the lowest states are too close to rank with confidence.", "The gap depends on the order: in r²SCAN+U and on the same k-points, another state, with a net moment of 3.0 μB per formula unit, has a gap that is 0.30 eV narrower."]}, "run_times": {"this_property": ["r²SCAN+U finite-difference Γ-point phonons with their ground state (20 atoms, 48 k-points, spin-polarised): 10 min on 16 vCPUs (Intel Xeon).", "r²SCAN+U single point with Berry-phase polarisation, 31 runs (20 atoms, 80 k-points, spin-polarised): 18 to 32 s each on 16 vCPUs (Intel Xeon), summing to 11 min.", "HSE06 single point (20 atoms, 12 k-points, spin-polarised): 37 s on 16 vCPUs (Intel Xeon).", "HSE06 DFPT permittivity and Born charges with their ground state (20 atoms, 12 k-points, further k-points of its own for the field's response, spin-polarised): 4.3 min on 16 vCPUs (Intel Xeon).", "PBEsol+U single point (20 atoms, 48 k-points, spin-polarised): 18 s on 4 vCPUs (AMD EPYC).", "PBEsol+U single point (20 atoms, 196 k-points, spin-polarised): 16 s on 16 vCPUs (AMD EPYC).", "PBEsol+U relaxation (20 atoms, 48 k-points, spin-polarised, 6 steps): 14 s on 16 vCPUs (AMD EPYC).", "PBEsol+U single point with band energies, 3 runs (20 atoms, 196 k-points, spin-polarised): from 22 s (bands at 38 k-points) to 49 s (bands at 102 k-points) on 16 vCPUs (AMD EPYC), summing to 1.7 min.", "PBEsol+U DFPT Γ-point phonons, permittivity and Born charges with their ground state (20 atoms, 48 k-points, further k-points of its own for the field's response, spin-polarised): 3.5 min on 16 vCPUs (Intel Xeon).", "Together these used 8.7 vCPU-hours."]}}